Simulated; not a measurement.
{"formula": "In2TeSe", "space_group": "P-6m2", "property": "point defect", "of": {"defect": "Te vacancy"}, "method": {"name": "HSE06 supercell at one k-point, with the atoms held where r²SCAN+rVV10 left them after a search in PBEsol, and corrected for its size", "program": "VASP 6.6.1, with our DFT code for the band gap and the permittivities, and pydefect 0.10.1 for the correction", "known_error": "Seven anion vacancies' levels were 0.5 eV from measured ones on average."}, "notes": ["Charges from +2 to −2 were calculated, in a supercell of 56 atoms whose images lie 11.0 Å apart. There, at one mean-value k-point, away from Γ, VASP relaxed 15 defect structures with PBEsol, and then, with r²SCAN+rVV10, the best at each charge that the defect held. A relaxation stops, often at its first step in the second functional, once it is predicted to gain under 4 meV more in the first or 8 meV in the second, and that gain is counted. One that runs out of steps may have up to 50 meV left. The size correction (after Kumagai and Oba) uses a static permittivity taken as 8.6 to 11.2 by axis. In our DFT code's perturbation theory with r²SCAN a polar vibration is too near zero in frequency to fix the permittivity, and that vibration is taken as real and very soft. That functional gives this crystal a direct gap of only 0.43 eV, so the permittivity is a rough one, from a coarse k-mesh that avoids the points of high symmetry."], "caution": "The crystal's structure or ground state is in some doubt; see the notes after the results.", "structure": {"cell": {"a": 4.169, "c": 17.249}, "sites": [["In", "2g", 0, 0, 0.0803], ["In", "2h", "1/3", "2/3", 0.419], ["Te", "2i", "2/3", "1/3", 0.1647], ["Se", "2g", 0, 0, 0.3504]], "relaxed_in": "r²SCAN+rVV10", "starting_structure": "a calculated one, made by putting other elements into a structure from the Materials Project or the Crystallography Open Database and relaxing it with the learned potential PET-OMat"}, "values": {"host_band_gap_eV": 0.7, "stable_charges": [0], "transition_levels": []}, "ground_state": {"method": "r²SCAN+rVV10", "program": "our DFT code", "energy_above_hull_meV_per_atom": 19, "magnetic_order": "none"}, "notes_on_the_results": {"notes": ["VASP then ran HSE06 on two of the defect's structures and on the perfect cell, with the atoms held. Those are the states that were stable in r²SCAN or might become so, and the hybrid hasn't tested any other charge. The valence-band top is the perfect cell's highest level, moved by r²SCAN's step from its k-point to the true top, and the gap of 0.7 eV is HSE06's by our DFT code. These values leave out spin–orbit coupling, which narrows the ground state's gap by 0.09 eV.", "The defect is neutral at every Fermi level, with no level found in the gap. No positive state was found to be stable in the gap. No negative state was found to be stable in the gap (though the crossing (0/−1) lies only 0.39 eV inside the conduction band).", "Counting from the valence-band top, the study from r²SCAN+rVV10's energies, in the same gap, has no level in the gap.", "At a charge of 0, its 3 nearest In (at first 2.81 Å away) move about 0.45 Å inwards.", "The remaining notes are on the crystal's structure and ground state.", "In r²SCAN+rVV10, a gap as narrow as this crystal's is often half the real one, or less."]}, "run_times": {"this_property": ["Our DFT code, r²SCAN single point, 2 runs (8 atoms): 6 s (72 k-points) and 9 s (243 k-points) on 4 vCPUs (AMD EPYC 9R45).", "Our DFT code, r²SCAN single point with band energies, 3 runs (8 atoms): from 11 s (128 k-points, bands at 3 k-points) to 49 s (128 k-points, bands at 78 k-points) on 4 vCPUs (Intel Xeon), summing to 76 s.", "Our DFT code, HSE06 single point (8 atoms, 98 k-points): 52 s on 16 vCPUs (AMD EPYC).", "Our DFT code, r²SCAN DFPT permittivity and Born charges with their ground state (8 atoms, 54 k-points): 12 min on 4 vCPUs (Intel Xeon 6975P-C).", "Our DFT code, r²SCAN DFPT Γ-point phonons with their ground state (8 atoms, 54 k-points): 25 min on 4 vCPUs (Intel Xeon 6975P-C).", "pydefect, finite-size charge corrections, 17 runs: 2 to 3 s each on 4 vCPUs, summing to 44 s.", "Its runs, timed or not, include those on the perfect crystal, and the semilocal search for the defect's structures."]}}